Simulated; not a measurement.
{"material": "Fm-3m Yb(111) on P6/mmm LaCu₂(0001)", "family": "joints between two conductors", "design": {"substrate": "LaCu2", "film": "Yb", "fit": 1}, "method": "One abrupt interface between two stoichiometric slabs in vacuum, at 0 K, with the film strained to the substrate. Indices are on the axes of each space group's standard setting. Each crystal was relaxed beforehand in r²SCAN+rVV10 in VASP. The learned potential PET-MAD ranked its faces and endings, and with D3 chose the arrangement, and but for magnetic metals and some other magnets set the film's thinning and inner displacements and each slab's far face, which DFT holds as they are. r²SCAN+rVV10 in our DFT code (PAW, 480 eV, dipole correction) relaxed up to 6 Å on each side of the interface, and the same atoms of each slab alone, for up to three pairs of endings. The values are those of the pair with the highest work of separation less the cost of its two cuts, which is the potential's less what the bare slabs gain in DFT.", "check_against_measurements": {"summary": "The works were compared with published values for 30 pairs. The 6 pairs of solid elements, whose values rest on estimated surface energies, were 0.27 J/m² off (root mean square), but the 24 of a metal on a carbide, nitride or boride, mostly measured as liquid drops and then raised by 28% (the median by which the solid metals' calculated surface energies exceed their liquids' measured surface tensions), were 1.3 J/m² too high on average, and their differences hardly beat predicting none (1.15 against 1.26 J/m²). The work functions of 41 faces, nearly all of elements, were 0.31 eV off, and 0.11 eV too low on average. Works between other compounds, and the distance, are unchecked. About a fifth of the library was added after this comparison: most of its magnets, ordered alloys and semimetals, every crystal of over 24 atoms, and those with Pr, Nd or a noble gas.", "properties": {"work of separation": {"bar": "missed, with an error in a change of 1.18 J/m², against a bar of 0.45 and 1.44 for predicting no change", "least_change_taken_as_resolved": "1.45 J/m²"}, "contact potential": {"bar": "missed, with an error in a change of 0.41 eV, against a bar of 0.30 and 0.82 for predicting no change", "least_change_taken_as_resolved": "0.45 eV"}}}, "warnings": ["Nothing tests how far the two crystals would react in time, or whether this interface could be grown. Other faces, endings or oxygen contents can give very different values."], "substrate": {"formula": "LaCu2", "space_group": "P6/mmm", "lattice_lengths_A": [4.283, 4.283, 3.848], "face": "(0001)", "cells_in_the_ending": 1, "outer_planes_before_relaxing": "Cu₂, La at 1.9 Å", "on_the_relaxed_bare_face": "each element's outermost atom lies at a depth of 0.0 Å for Cu and 1.8 Å for La", "bare_work_function_eV": 4.33}, "film": {"formula": "Yb", "space_group": "Fm-3m", "lattice_lengths_A": [5.35, 5.35, 5.35], "face": "(111)", "cells_in_the_ending": 1, "outer_planes_before_relaxing": "Yb, Yb at 3.1 Å", "note": "The lattice lengths are the unstrained crystal's, and the bare levels the strained film's.", "bare_work_function_eV": 2.89}, "fit": "4 cells of Yb(111) on 3 of LaCu₂(0001), with [1-10] along [1-100], in 47.7 Å² and 43 atoms; the film is strained by −1.9% and −1.9% in the plane and +0.5% along its normal", "values": {"work_of_separation_J_per_m2": 2.49, "shortest_distance_across_A": 2.7, "contact_potential_eV": -1.44}, "standard_errors": {}, "definitions": {"work_of_separation_J_per_m2": "The energy to part the interface into two relaxed slabs, with the film still strained.", "shortest_distance_across_A": "The shortest distance between an atom of the substrate and one of the film.", "contact_potential_eV": "The film's work function less the substrate's, on the bare faces that join."}, "search": ["the learned potential PET-MAD, with D3's dispersion, relaxed 32 placings of 2 pairs of endings, and has a work of separation of 2.33 J/m² for this one", "LaCu₂ ends, before relaxing and in one cell of its face, in Cu₂, La at 1.9 Å", "the potential has no spin, and was given Ca in place of Yb"], "other_endings": ["in the same DFT with LaCu₂ ending in La, Cu₂ at 1.9 Å, which ranks 1.32 J/m² behind: contact potential +0.14 eV and work of separation 1.17 J/m², with a bare work function of 2.75 eV for LaCu₂ and Yb–La nearest across (its joined cell's furthest atom, of Yb, moved 0.53 Å)"], "bonding": "shortest distance across 2.70 Å (Yb–Cu, the film's atom first); contacts within 1.17 times their covalent radii and 0.7 Å of both atoms' shortest: Yb–Cu 27.3 per nm² at 2.70–2.95 Å", "structure": {"cell_A": [[0.0, 7.419, 0.0], [-6.425, -3.709, 0.0], [0.0, 0.0, 34.56]], "symbols": "La Cu Cu La Cu Cu La Cu Cu La Cu Cu La Cu Cu La Cu Cu La Cu Cu La Cu Cu La Cu Cu Yb Yb Yb Yb Yb Yb Yb Yb Yb Yb Yb Yb Yb Yb Yb Yb", "substrate_atoms": 27, "positions_from_the_learned_potential_A": [[-4.28, -0.01, 6.8], [-4.28, 2.47, 8.43], [-2.14, 1.23, 8.43], [-4.29, -0.01, 10.39], [-4.26, 2.46, 12.25], [-2.15, 1.24, 12.54], [-4.49, -0.1, 14.19], [-4.12, 2.39, 16.0], [-2.16, 1.25, 15.14], [-6.42, 3.7, 6.8], [-6.42, -1.24, 8.43], [-4.28, 4.94, 8.43], [-0.01, 7.41, 10.39], [-0.04, 2.46, 12.26], [-4.29, -2.47, 12.19], [-6.25, 3.61, 14.19], [-0.2, 2.38, 16.01], [-4.3, -2.45, 16.12], [-2.14, 3.7, 6.8], [-2.14, 6.18, 8.43], [-6.42, 1.23, 8.43], [-2.15, 3.7, 10.39], [-2.15, -1.2, 12.25], [-0.0, 4.95, 12.19], [-2.16, 3.93, 14.18], [-2.14, -1.03, 15.99], [-0.01, 4.95, 16.12], [-5.38, 3.06, 27.76], [-3.24, 3.06, 24.59], [-4.31, 4.92, 21.42], [-5.63, 3.23, 18.15], [-5.38, -0.65, 27.76], [-3.24, -0.65, 24.59], [-4.31, 1.27, 21.38], [-5.16, -0.49, 18.19], [-2.16, 4.91, 27.76], [-0.02, 4.91, 24.59], [-1.14, 6.75, 21.37], [-2.18, 4.64, 18.14], [-2.16, 1.21, 27.76], [-0.02, 1.21, 24.59], [-1.06, 3.04, 21.37], [-2.18, 1.21, 17.98]], "relaxed_positions_A": [[-4.28, -0.01, 6.8], [-4.28, 2.47, 8.43], [-2.14, 1.23, 8.43], [-4.29, -0.01, 10.39], [-4.25, 2.44, 12.32], [-2.15, 1.23, 12.63], [-4.52, -0.12, 14.24], [-4.09, 2.35, 16.17], [-2.16, 1.23, 15.22], [-6.42, 3.7, 6.8], [-6.42, -1.24, 8.43], [-4.28, 4.94, 8.43], [-0.01, 7.41, 10.39], [-0.06, 2.44, 12.32], [-4.3, -2.48, 12.24], [-6.22, 3.58, 14.24], [-0.23, 2.36, 16.17], [-4.31, -2.47, 16.24], [-2.14, 3.7, 6.8], [-2.14, 6.18, 8.43], [-6.42, 1.23, 8.43], [-2.15, 3.7, 10.39], [-2.16, -1.18, 12.32], [-0.01, 4.94, 12.25], [-2.16, 3.96, 14.24], [-2.15, -1.0, 16.17], [-0.02, 4.94, 16.24], [-5.38, 3.08, 27.31], [-3.24, 3.08, 24.14], [-4.31, 4.94, 21.16], [-5.7, 3.28, 18.14], [-5.38, -0.63, 27.31], [-3.24, -0.63, 24.14], [-4.3, 1.31, 21.17], [-5.06, -0.44, 18.15], [-2.16, 4.93, 27.31], [-0.03, 4.93, 24.14], [-1.17, 6.75, 21.16], [-2.17, 4.56, 18.13], [-2.16, 1.23, 27.31], [-0.03, 1.23, 24.14], [-1.03, 3.03, 21.17], [-2.17, 1.22, 18.09]], "largest_force_eV_per_A": 0.017}, "run_times": ["structure search with the learned potential PET-MAD and D3 (43 atoms): 55 s on 16 vCPUs (Intel Xeon).", "r²SCAN+rVV10 relaxation of a slab in our DFT code, 5 runs (16 to 43 atoms): 170 to 2,129 s each on 16 vCPUs (Intel Xeon).", "r²SCAN+rVV10 single point of a slab in our DFT code, 5 runs (16 to 43 atoms): 110 to 2,017 s each on 16 vCPUs (AMD EPYC, Intel Xeon)."]}